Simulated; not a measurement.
{"formula": "Ag2MgSnS4", "space_group": "P-42m", "property": "point defect", "of": {"defect": "Li on Mg's site"}, "method": {"name": "HSE06 supercell at one k-point, with the atoms held where r²SCAN left them after a search in PBEsol, and corrected for its size", "program": "VASP 6.6.1, with our DFT code for the band gap and the permittivities, and pydefect 0.10.1 for the correction"}, "notes": ["Charges from +3 to −1 were calculated, in a supercell of 48 atoms whose images lie 10.0 Å apart. There, at one mean-value k-point, away from Γ, VASP relaxed 18 defect structures with PBEsol, and then, with r²SCAN, the best at each charge that the defect held. A relaxation stops, often at its first step in the second functional, once it is predicted to gain under 4 meV more in the first or 8 meV in the second, and that gain is counted. One that runs out of steps may have up to 50 meV left. The size correction (after Kumagai and Oba) uses a static permittivity of 8.3 to 8.6 by axis.", "Only the nearest neighbours are listed, so longer bonds may be left out.", "The remaining notes are on the crystal's structure and ground state.", "r²SCAN puts Cu's and Ag's filled d levels too high, so such a compound's gap is typically 0.6 to 1.1 eV too narrow, and can close."], "caution": "Some of these results are doubtful; see the notes after them.", "structure": {"cell": {"a": 5.65, "c": 5.98}, "sites": [["Ag", "2e", 0.5, 0, 0], ["Mg", "1b", 0.5, 0.5, 0.5], ["Sn", "1c", 0, 0, 0.5], ["S", "4n", 0.2471, 0.2471, 0.2653]], "relaxed_in": "r²SCAN", "starting_structure": "a calculated one, made by putting other elements into a structure from the Materials Project or the Crystallography Open Database and relaxing it with the learned potential PET-OMat"}, "values": {"host_band_gap_eV": 1.59, "stable_charges": [0, -1], "transition_levels": [{"charges": "0/-1", "above_valence_band_eV": null, "below_conduction_band_eV": null}]}, "ground_state": {"method": "r²SCAN", "program": "our DFT code", "energy_above_hull_meV_per_atom": 22, "magnetic_order": "none"}, "notes_on_the_results": {"notes": ["VASP then ran HSE06 on three of the defect's structures and on the perfect cell, with the atoms held. Those are the states that were stable in r²SCAN or might become so, and the hybrid hasn't tested any other charge. The valence-band top is the perfect cell's highest level, moved by r²SCAN's step from its k-point to the true top, and the gap of 1.6 eV is HSE06's by our DFT code. These values leave out spin–orbit coupling, which narrows the ground state's gap by 0.02 eV.", "A carrier is widely spread in the hybrid. In so small a cell its exchange with itself and the size correction then make its level too deep, so that isn't settled. In our tests such acceptors came out 0.15 to 0.35 eV deeper than measured.", "As the Fermi level rises through the gap, the defect's charge goes from 0 to −1. (0/−1) isn't settled, and came out 0.19 eV above the valence-band top and 1.41 eV below the conduction-band bottom. No positive state was found to be stable in the gap (though the crossing (+1/0) lies only 0.13 eV inside the valence band).", "Counting from the valence-band top, the study from r²SCAN's energies, in the same gap, has (0/−1) at 0.05 eV.", "At a charge of −1, it has 4 S at 2.44 Å, where Mg had 4 S at 2.46 Å. At a charge of 0, with one unpaired electron and 56% of the atoms' spin on four S and two Ag, it has 4 S at 2.45 Å, where Mg had 4 S at 2.46 Å.", "At a charge of 0 a carrier has a wide orbital, which in so small a cell gains up to 0.11 eV too much by exchange with itself, so it may be bound that much less.", "At a charge of +2 and +1 at least one starting structure didn't settle, or rearranged the whole cell, and is left out.", "The remaining notes are on the crystal's structure and ground state.", "Another structure of this formula, one from Alexandria in space group I-4, lies 17 meV per atom below the crystal."], "on_the_method": {"known_error": "Only two deep acceptors' levels were checked, which were 0.06 and 0.13 eV deeper than measured."}}, "run_times": {"this_property": ["Our DFT code, r²SCAN single point (8 atoms, 48 k-points): 9 s on 4 vCPUs (Intel Xeon).", "Our DFT code, HSE06 single point with band energies (8 atoms, 5×5×5 k-mesh, bands at 3 k-points): 49 s on 16 vCPUs (AMD EPYC).", "Our DFT code, r²SCAN single point with band energies (8 atoms, 5×5×5 k-mesh, bands at 4 k-points): 13 s on 4 vCPUs (Intel Xeon).", "Our DFT code, r²SCAN DFPT Γ-point phonons, permittivity and Born charges with their ground state (8 atoms, 128 k-points, further k-points of its own for the field's response): 35 s on 16 vCPUs (AMD EPYC).", "pydefect, finite-size charge corrections, 23 runs: 2 to 3 s each on 4 vCPUs, summing to 55 s.", "Its runs, timed or not, include those on the perfect crystal, and the semilocal search for the defect's structures."]}}